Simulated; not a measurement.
{"material": "amorphous Ga₀.₇P₀.₃O₁.₈ on Si", "family": "amorphous insulators on silicon, germanium and other cubic channels", "design": {"channel": "Si", "host": "Ga", "guest": "P", "share": 0.3, "nitrogen": 0}, "what": "one cell of amorphous Ga₀.₇P₀.₃O₁.₈", "formula": "Ga28O72P12", "method": "Quenched from the melt with the learned potential PET-MAD, which also gave the vibrations, and relaxed with its cell in r²SCAN (our DFT code). The gap with vibrations is from one snapshot, so its difference from the gap at rest is noisy. A gap is at Γ. It passes over one filled level for every 20 anions, and up to as many empty ones that are spread over fewer than ten atoms. The optical permittivity is from r²SCAN in VASP.", "check_against_measurements": {"summary": "This method failed its check, against internal photoemission from one group on 12 channels and photoemission from seven groups on silicon. Between channels, a change in the insulator's conduction edge over the channel's valence edge was 0.68 eV off (root mean square), where 0.5 was allowed and predicting no change gives 0.70. A change of insulator was 0.69 eV off for electrons, against 0.64, and 0.87 for holes, against 0.92. Without silica, both were about twice as far off as predicting no change. Against internal photoemission, the conduction edges of insulators other than silica lay 0.5 eV too low on silicon, on average, and 0.5 eV too high on germanium. Barriers for holes were 0.7 eV too high on average, and Al₂O₃'s and HfO₂'s on silicon 0.9 to 2.3 eV too high. Nine of the alloy channels weren't compared, SiGe among them. The channel's gap, which the barrier for electrons subtracts, is unchecked, as are the density, the permittivity and the bonds.", "properties": {}}, "caveats": ["By our own rule, a cell is partly crystallised if its cations' strongest Bragg peak is over half a perfect crystal's. Glassy ones have 0.15 to 0.4 of it, and some lie between.", "The hybrid's gaps of these glasses can miss those of real films by about 2 eV either way. Silica's is 9.9 eV against a measured 8.9 (Afanas'ev and Stesmans, 2000)."], "quench_ps": 14.7, "partly_crystallised": false, "density_g_cm3": 3.555, "optical_permittivity_zz": 2.561, "gap_ev": {"r2scan": 3.269, "hse06": 4.44, "dielectric_dependent_pbe0": 6.641, "dielectric_dependent_pbe0_with_vibrations": 6.536}, "cations": {"Ga": {"anions_around": 4.25, "median_bond_angstrom": 1.868}, "P": {"anions_around": 4.0, "median_bond_angstrom": 1.532}}, "largest_force_left_ev_angstrom": 0.054, "structure_from_learned_potential": {"lattice_angstrom": [[11.788, 0.0, 0.0], [0.0, 11.788, 0.0], [0.0, 0.0, 11.788]], "sites_fractional": [["Ga", 0.056, 0.3307, 0.3554], ["O", 0.8758, 0.8526, 0.5171], ["P", 0.2908, 0.5635, 0.9637], ["O", 0.5079, 0.1711, 0.4851], ["P", 0.6567, 0.5985, 0.4587], ["Ga", 0.4707, 0.6839, 0.0956], ["Ga", 0.3857, 0.9711, 0.0323], ["O", 0.8237, 0.6476, 0.1438], ["O", 0.626, 0.7032, 0.0892], ["O", 0.6466, 0.8927, 0.9421], ["O", 0.6961, 0.4707, 0.9768], ["Ga", 0.741, 0.7847, 0.1649], ["P", 0.7259, 0.3501, 0.0186], ["O", 0.594, 0.6787, 0.8242], ["O", 0.8546, 0.7155, 0.8952], ["O", 0.8696, 0.1251, 0.2667], ["O", 0.4328, 0.6821, 0.6294], ["P", 0.9946, 0.2524, 0.7035], ["O", 0.1034, 0.1895, 0.4066], ["Ga", 0.1512, 0.8028, 0.9598], ["O", 0.0083, 0.3075, 0.9645], ["O", 0.6405, 0.0857, 0.3512], ["Ga", 0.7689, 0.9343, 0.6084], ["Ga", 0.9618, 0.3821, 0.0923], ["O", 0.3889, 0.44, 0.289], ["O", 0.4108, 0.2717, 0.112], ["O", 0.1188, 0.0039, 0.5043], ["O", 0.8862, 0.3007, 0.6513], ["O", 0.6737, 0.0437, 0.0967], ["O", 0.9219, 0.6452, 0.5538], ["Ga", 0.9758, 0.9298, 0.0471], ["P", 0.1997, 0.6418, 0.7695], ["O", 0.5266, 0.4571, 0.7099], ["O", 0.0974, 0.571, 0.8007], ["O", 0.7918, 0.8574, 0.7463], ["Ga", 0.706, 0.7743, 0.8488], ["Ga", 0.7464, 0.0442, 0.244], ["O", 0.031, 0.7691, 0.0615], ["P", 0.9673, 0.7686, 0.5499], ["O", 0.9636, 0.0923, 0.0408], ["O", 0.6417, 0.2764, 0.7092], ["O", 0.4106, 0.5609, 0.0139], ["Ga", 0.0029, 0.1283, 0.1903], ["Ga", 0.4322, 0.5831, 0.347], ["O", 0.7046, 0.2531, 0.4738], ["O", 0.3387, 0.3753, 0.488], ["Ga", 0.0793, 0.4297, 0.8891], ["Ga", 0.181, 0.8715, 0.4447], ["Ga", 0.388, 0.2394, 0.5511], ["P", 0.1402, 0.1307, 0.5157], ["O", 0.7893, 0.0493, 0.9122], ["Ga", 0.7543, 0.2145, 0.6176], ["O", 0.4769, 0.882, 0.3717], ["O", 0.0324, 0.9591, 0.1924], ["P", 0.3246, 0.6924, 0.5628], ["Ga", 0.8934, 0.5196, 0.4772], ["Ga", 0.9305, 0.6581, 0.0225], ["O", 0.0274, 0.9027, 0.8959], ["Ga", 0.692, 0.559, 0.1089], ["O", 0.3247, 0.243, 0.3299], ["O", 0.9929, 0.5158, 0.013], ["O", 0.661, 0.7028, 0.3821], ["O", 0.8161, 0.893, 0.0626], ["O", 0.2879, 0.8147, 0.5462], ["O", 0.1671, 0.1293, 0.1763], ["O", 0.2253, 0.6329, 0.64], ["O", 0.0643, 0.1827, 0.6113], ["O", 0.2258, 0.4514, 0.966], ["O", 0.6698, 0.6235, 0.5857], ["O", 0.9705, 0.1599, 0.7896], ["O", 0.0155, 0.3005, 0.2107], ["O", 0.2629, 0.1483, 0.5502], ["O", 0.5145, 0.3237, 0.8742], ["O", 0.4266, 0.2704, 0.6951], ["Ga", 0.5186, 0.3618, 0.1941], ["O", 0.5751, 0.5045, 0.1914], ["O", 0.3203, 0.6254, 0.4531], ["P", 0.7269, 0.9784, 0.9973], ["P", 0.5307, 0.3323, 0.7447], ["O", 0.8094, 0.077, 0.6297], ["O", 0.8058, 0.3728, 0.1217], ["O", 0.1893, 0.4127, 0.3373], ["O", 0.2298, 0.9211, 0.0288], ["O", 0.0137, 0.7917, 0.6701], ["O", 0.6196, 0.2889, 0.07], ["O", 0.5726, 0.2831, 0.3143], ["O", 0.982, 0.4059, 0.4604], ["O", 0.5436, 0.536, 0.4415], ["O", 0.435, 0.8379, 0.0962], ["O", 0.0708, 0.3484, 0.7463], ["Ga", 0.3142, 0.1751, 0.1905], ["Ga", 0.4918, 0.2182, 0.9845], ["O", 0.0646, 0.7701, 0.4628], ["O", 0.4072, 0.6858, 0.2388], ["O", 0.7792, 0.2775, 0.9279], ["O", 0.6373, 0.895, 0.5498], ["Ga", 0.6218, 0.8612, 0.4054], ["O", 0.3604, 0.0256, 0.1808], ["Ga", 0.3928, 0.8528, 0.2545], ["Ga", 0.9047, 0.1763, 0.9276], ["P", 0.3064, 0.3671, 0.3627], ["Ga", 0.5579, 0.6091, 0.6961], ["O", 0.2279, 0.6644, 0.0121], ["O", 0.7526, 0.5166, 0.4211], ["O", 0.4481, 0.0787, 0.9465], ["O", 0.7216, 0.8881, 0.2766], ["Ga", 0.9343, 0.8244, 0.801], ["O", 0.239, 0.8775, 0.2997], ["O", 0.1944, 0.7641, 0.8086], ["P", 0.6076, 0.1993, 0.4059], ["Ga", 0.1876, 0.9698, 0.1792], ["O", 0.3086, 0.5869, 0.8285]]}, "structure_after_r2scan": {"lattice_angstrom": [[11.867, -0.147, 0.21], [-0.147, 11.583, -0.143], [0.21, -0.143, 11.818]], "sites_fractional": [["Ga", 0.0561, 0.3298, 0.3574], ["O", 0.8794, 0.8472, 0.5197], ["P", 0.292, 0.5645, 0.9566], ["O", 0.4972, 0.173, 0.4837], ["P", 0.6555, 0.6002, 0.4529], ["Ga", 0.4717, 0.6875, 0.086], ["Ga", 0.3859, 0.9727, 0.0292], ["O", 0.8211, 0.6474, 0.1443], ["O", 0.6275, 0.7034, 0.0857], ["O", 0.6495, 0.8919, 0.9485], ["O", 0.711, 0.4676, 0.9818], ["Ga", 0.74, 0.7847, 0.1681], ["P", 0.7338, 0.344, 0.0206], ["O", 0.5898, 0.6796, 0.8226], ["O", 0.8525, 0.7132, 0.8944], ["O", 0.8767, 0.1275, 0.2766], ["O", 0.4354, 0.6926, 0.6263], ["P", 0.9854, 0.2504, 0.7025], ["O", 0.1049, 0.1856, 0.3998], ["Ga", 0.1519, 0.8028, 0.9537], ["O", 0.0164, 0.301, 0.965], ["O", 0.6421, 0.0891, 0.3577], ["Ga", 0.7682, 0.928, 0.6097], ["Ga", 0.9662, 0.3789, 0.0931], ["O", 0.3889, 0.4392, 0.2916], ["O", 0.4124, 0.2723, 0.1169], ["O", 0.1174, 0.0018, 0.5017], ["O", 0.8752, 0.3019, 0.6671], ["O", 0.6839, 0.0486, 0.1019], ["O", 0.9226, 0.6387, 0.56], ["Ga", 0.9777, 0.9272, 0.0481], ["P", 0.2052, 0.6407, 0.7645], ["O", 0.5247, 0.4579, 0.7038], ["O", 0.1018, 0.5696, 0.7982], ["O", 0.7931, 0.8538, 0.7463], ["Ga", 0.7065, 0.7711, 0.8519], ["Ga", 0.7508, 0.0506, 0.249], ["O", 0.0304, 0.7655, 0.0556], ["P", 0.9693, 0.7647, 0.5517], ["O", 0.9647, 0.0913, 0.0457], ["O", 0.632, 0.2731, 0.7213], ["O", 0.4098, 0.5618, 0.0051], ["Ga", 0.0078, 0.1281, 0.193], ["Ga", 0.4462, 0.5859, 0.3366], ["O", 0.694, 0.2608, 0.4864], ["O", 0.3407, 0.3817, 0.4947], ["Ga", 0.0801, 0.427, 0.8854], ["Ga", 0.1837, 0.8675, 0.4451], ["Ga", 0.3802, 0.2436, 0.5565], ["P", 0.1315, 0.1323, 0.5123], ["O", 0.8003, 0.042, 0.914], ["Ga", 0.7449, 0.2147, 0.6251], ["O", 0.4754, 0.8866, 0.3691], ["O", 0.0318, 0.9555, 0.193], ["P", 0.3304, 0.6964, 0.5584], ["Ga", 0.8866, 0.5144, 0.4778], ["Ga", 0.9261, 0.6547, 0.018], ["O", 0.0296, 0.9031, 0.8947], ["Ga", 0.6891, 0.5595, 0.1101], ["O", 0.3223, 0.2429, 0.3371], ["O", 0.99, 0.5124, 0.008], ["O", 0.6539, 0.7046, 0.376], ["O", 0.8178, 0.8903, 0.0648], ["O", 0.2883, 0.8185, 0.5461], ["O", 0.17, 0.127, 0.1754], ["O", 0.2319, 0.6292, 0.6348], ["O", 0.0399, 0.1844, 0.5955], ["O", 0.225, 0.4504, 0.9586], ["O", 0.6686, 0.6266, 0.5795], ["O", 0.9704, 0.1528, 0.7854], ["O", 0.0237, 0.3046, 0.2101], ["O", 0.2464, 0.1616, 0.559], ["O", 0.501, 0.3376, 0.8784], ["O", 0.4194, 0.269, 0.7008], ["Ga", 0.5193, 0.358, 0.201], ["O", 0.5727, 0.5054, 0.1963], ["O", 0.3327, 0.6302, 0.447], ["P", 0.7335, 0.9766, 0.0026], ["P", 0.5223, 0.3353, 0.7487], ["O", 0.801, 0.0768, 0.6279], ["O", 0.8104, 0.3595, 0.1237], ["O", 0.1901, 0.4155, 0.3533], ["O", 0.2312, 0.9207, 0.0277], ["O", 0.0164, 0.7938, 0.6691], ["O", 0.6204, 0.2878, 0.0669], ["O", 0.5796, 0.2874, 0.3188], ["O", 0.9665, 0.394, 0.4613], ["O", 0.5443, 0.5322, 0.4381], ["O", 0.4366, 0.8407, 0.0892], ["O", 0.0668, 0.3465, 0.7417], ["Ga", 0.3142, 0.1749, 0.1964], ["Ga", 0.4907, 0.2251, 0.9831], ["O", 0.0662, 0.7629, 0.4618], ["O", 0.4136, 0.6881, 0.2327], ["O", 0.7862, 0.2711, 0.9268], ["O", 0.6368, 0.8907, 0.5512], ["Ga", 0.6169, 0.8678, 0.4057], ["O", 0.3626, 0.025, 0.1816], ["Ga", 0.3949, 0.858, 0.2504], ["Ga", 0.9124, 0.1708, 0.929], ["P", 0.3064, 0.3702, 0.3716], ["Ga", 0.5536, 0.6141, 0.691], ["O", 0.2309, 0.6678, 0.0062], ["O", 0.7549, 0.524, 0.4103], ["O", 0.4513, 0.0812, 0.9441], ["O", 0.7217, 0.8925, 0.2788], ["Ga", 0.9339, 0.8263, 0.8006], ["O", 0.2393, 0.8744, 0.298], ["O", 0.2006, 0.7661, 0.8027], ["P", 0.6038, 0.204, 0.4122], ["Ga", 0.1863, 0.9642, 0.1805], ["O", 0.312, 0.5874, 0.8214]]}, "run_times": ["r²SCAN and HSE06 on the channel's crystal in our DFT code (8 atoms): 26 s on 16 vCPUs (Intel Xeon).", "melt, quench and vibrations of the glass with PET-MAD, 6 runs (112 atoms): 981 to 3,037 s each on 4 vCPUs (AMD EPYC, Intel Xeon).", "r²SCAN relaxation of the glass in our DFT code, 6 runs (112 atoms): 212 to 988 s each on 16 vCPUs (AMD EPYC, Intel Xeon).", "levels of the glass in our DFT code, once with HSE06 and twice with dielectric-dependent PBE0, 6 runs (112 atoms): 324 to 990 s each on 16 vCPUs (AMD EPYC, Intel Xeon).", "melt and quench of the insulator on the channel with PET-MAD, 10 runs (233 atoms): 658 to 1,664 s each on 16 vCPUs (AMD EPYC, Intel Xeon).", "r²SCAN relaxation of the stack in our DFT code, 10 runs (233 atoms): 128 to 502 s each on 16 vCPUs (AMD EPYC, Intel Xeon)."]}